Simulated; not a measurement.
{"formula": "Ta4C2SbP", "space_group": "P-6m2", "property": "Mössbauer parameters", "of": {"nucleus": "121Sb"}, "method": {"name": "r²SCAN", "program": "dft", "known_error": "In our tests its isomer shifts missed 16 measured ones by 0.5 mm/s on average, and its quadrupole couplings missed 83 measured ones of various elements, three of them Sb's, by 10% in the median."}, "notes": ["The parameters are for atoms at rest. Velocities are for the γ ray of 37.13 keV. The coupling is eQVzz, for the ground level's tabulated quadrupole moment Q of −543 mb (Stone, IAEA, INDC(NDS)-0833, 2021).", "The isomer shift is against InSb, from the density at the nucleus by a straight line that is fitted to the measured shifts of 16 sites. In our tests that line put InSb itself at +0.47 mm/s, and not at zero. How well it ranks similar crystals hasn't been tested.", "Spin–orbit coupling is left out, which can move the gradients at and beside Ta and Sb. In our tests it moved some heavy elements' by next to nothing, and Bi's in Bi₂Se₃ by over half."], "structure": {"cell": {"a": 3.32, "c": 12.224}, "sites": [["Ta", "2g", 0, 0, 0.3603], ["Ta", "2h", "1/3", "2/3", 0.1776], ["C", "2i", "2/3", "1/3", 0.2645], ["Sb", "1a", 0, 0, 0], ["P", "1d", "1/3", "2/3", 0.5]], "relaxed_in": "r²SCAN", "starting_structure": "a calculated one from the Open Quantum Materials Database"}, "values": {"sites": {"Sb": {"isomer_shift_mm_per_s": 1.04, "quadrupole_coupling_mm_per_s": 4.79, "Vzz_1e21_V_per_m2": -10.9, "asymmetry": 0, "Vzz_axis": "along c"}}}, "ground_state": {"method": "r²SCAN", "program": "dft", "energy_above_hull_meV_per_atom": 105, "magnetic_order": "none"}, "notes_on_the_results": {"notes": ["By Löwdin's projections, Sb's valence shell holds 1.54 s and 3.55 p electrons, of which the p orbital along the axis of Vzz holds 1.28 electrons, and the two across it 1.13 each on average. These counts move charge from anions to cations, so they compare only between sites with like neighbours, and to about 0.03 electron. In our tests an imbalance of under 0.2 electron followed the gradient poorly. In a few test crystals an s electron was worth about −19 mm/s of shift, and a p electron +1."]}, "run_times": {"this_property": ["r²SCAN single point with electric field gradients (8 atoms, 4,375 k-points): 14 s on 16 vCPUs (AMD EPYC).", "r²SCAN single point with electric field gradients (8 atoms, 2,166 k-points): 32 s on 4 vCPUs (AMD EPYC).", "r²SCAN single point (8 atoms, 900 k-points): 25 s on 4 vCPUs (Intel Xeon).", "Together these used 7.5 vCPU-minutes."]}}